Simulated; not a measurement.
{"formula": "ScMo2Al", "space_group": "F-43m", "property": "optical response and colour of a metal", "method": {"name": "r²SCAN", "program": "dft", "known_error": "In our tests on 21 metals, its reflectance near 633 nm missed the measured one by 4 percentage points in the median, but by 19 to 28 in copper, TiN and AuAl₂, and in an earlier test by 38 in VN."}, "notes": ["The spectrum is that of independent particles, without local fields or spin–orbit coupling. The free electrons' damping isn't calculated, but taken as 0.1 eV. The transitions between bands are smeared by 0.1 eV, and their lifetimes, which would smooth peaks and dips, are left out.", "A reflectance is a flat surface's at normal incidence, and the colour is that of its mirror reflection in daylight. They and ε are means over polarisations. The film is free-standing and has that mean ε, and the sunlight is AM1.5G. The sphere is far smaller than the wavelength, and a value for a range is a mean over photon energy. The dip is the lowest clear local minimum from 390 to 750 nm, and its place is only rough."], "caution": "Some of these results are doubtful; see the notes after them.", "structure": {"cell": {"a": 6.414}, "sites": [["Sc", "4a", 0, 0, 0], ["Mo", "4b", 0.5, 0.5, 0.5], ["Mo", "4c", 0.25, 0.25, 0.25], ["Al", "4d", 0.75, 0.75, 0.75]], "relaxed_in": "r²SCAN", "starting_structure": "a calculated one from the Open Quantum Materials Database"}, "values": {"unscreened_plasma_energy_of_free_electrons_eV": null, "lowest_plasmon_eV": null, "interband_onset_eV": null, "reflectance_percent": {"450 nm": 50, "550 nm": 47, "633 nm": 55, "650 nm": 55}, "permittivity_at_633_nm": {"ε1": -0.23, "ε2": 22}, "dip_in_reflectance": {"wavelength_nm": 520, "reflectance_percent": 45}, "interband_ε2": {"0.5 eV": 68, "0.75 eV": 76, "1 eV": 73, "1.25 eV": 51, "1.5 eV": 31, "2 eV": 20, "3 eV": 22, "5 eV": 8.9}, "plasmonic_quality_−ε1/ε2_at_633_nm": 0.01, "colour_CIELAB": {"L*": 75, "a*": 7, "b*": -2, "C*": 7}, "sunlight_absorbed_by_an_opaque_piece_percent": 41, "daylight_through_a_10_nm_film_percent": 26, "absorption_of_a_small_sphere_in_water_um2_per_um3": {"400 to 700 nm": 11, "700 to 1350 nm": 4.1}, "mean_interband_ε2_from_800_to_2500_nm": 61}, "ground_state": {"method": "r²SCAN", "program": "dft", "energy_above_hull_meV_per_atom": 70, "magnetic_order": "none"}, "notes_on_the_results": {"notes": ["In this method it is a semimetal, whose few free carriers depend on how the Fermi level is smeared. Their plasma energy comes out about 0.9 eV, which is too rough to count as a value, and the plasmon gets none either.", "Up to 8 eV, the mean ε₂ of the transitions between bands has local peaks of 77 at 0.8 eV and 23 at 3.5 eV. It is already over 1 at 0.3 eV, the lowest energy that is looked at, so no onset is given.", "Between 0.5 and 5 eV, a small sphere of it in water absorbs with its most prominent peak at 2.12 eV, where its cross-section for each volume is 12 μm² per μm³ and ε is 1.9 + 17i. By 5 eV that cross-section has risen further, to 59. The sphere's plasmon needs ε₁ near −3.5 and a small ε₂.", "The remaining notes are on the crystal's structure and ground state.", "The ground state's bands, in r²SCAN, touch or overlap only slightly, and that functional can close a real gap."]}, "run_times": {"this_property": ["r²SCAN single point with independent-particle optics (4 atoms, 1,024 k-points, 58 bands, k·p interpolation between the k-points): 34 s on 4 vCPUs (Intel Xeon)."]}}